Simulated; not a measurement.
{"formula": "MoTe2", "space_group": "P6_3/mmc", "property": "infrared spectrum", "method": {"name": "r²SCAN+rVV10, from the harmonic vibrations at Γ and the Born charges, with the response to a field in r²SCAN", "program": "dft", "known_error": "In our tests of r²SCAN on 200 measured infrared and Raman lines of 41 crystals, half of the frequencies were within 1.6% and nine in ten within 7%, soft ones worst, but no intensity was compared with a measurement."}, "notes": ["The lines are at their harmonic, transverse frequencies. Stability away from Γ wasn't calculated. Intensities are areas, averaged over directions and for a mole of the formula as it's written. A relative one has the largest as 100, and is null where symmetry forbids the line. Brackets give the direction of the field that is absorbed. Only the main shares of the kinetic energy are given. A line with no motion named may still stretch bonds.", "The values leave out spin–orbit coupling.", "The remaining notes are on the crystal's structure and ground state.", "Without spin–orbit coupling, a narrow gap in r²SCAN+rVV10 of a compound of Sb, Te, Hg or Tl can be too wide as well as too narrow."], "values": {"infrared_active_lines": 2, "strongest_line_cm-1": 238, "its_intensity_km_per_mol": 273, "total_intensity_km_per_mol": 300, "highest_polar_longitudinal_frequency_cm-1": 292, "lines": [{"frequency_cm-1": 24, "symmetry": "E2g", "relative_intensity": null, "raman_active": true, "kinetic_energy": "Te 73%, Mo 27%"}, {"frequency_cm-1": 36, "symmetry": "B1g", "relative_intensity": null, "raman_active": false, "kinetic_energy": "Te 72%, Mo 28%"}, {"frequency_cm-1": 118, "symmetry": "E2u", "relative_intensity": null, "raman_active": false, "kinetic_energy": "Te 100%"}, {"frequency_cm-1": 120, "symmetry": "E1g", "relative_intensity": null, "raman_active": true, "kinetic_energy": "Te 100%"}, {"frequency_cm-1": 174, "symmetry": "B2u", "relative_intensity": null, "raman_active": false, "kinetic_energy": "Te 100%"}, {"frequency_cm-1": 178, "symmetry": "A1g", "relative_intensity": null, "raman_active": true, "kinetic_energy": "Te 100%"}, {"frequency_cm-1": 238, "symmetry": "E2g", "relative_intensity": null, "raman_active": true, "kinetic_energy": "Mo 73%, Te 27%", "motion": "stretches Mo–Te"}, {"frequency_cm-1": 238, "symmetry": "E1u (⊥ c)", "relative_intensity": 100, "raman_active": false, "kinetic_energy": "Mo 73%, Te 27%", "motion": "stretches Mo–Te"}, {"frequency_cm-1": 289, "symmetry": "A2u (∥ c)", "relative_intensity": 10, "raman_active": false, "kinetic_energy": "Mo 73%, Te 27%", "motion": "stretches Mo–Te"}, {"frequency_cm-1": 293, "symmetry": "B1g", "relative_intensity": null, "raman_active": false, "kinetic_energy": "Mo 72%, Te 28%", "motion": "stretches Mo–Te"}]}, "structure": {"cell": {"a": 3.542, "c": 14.18}, "sites": [["Mo", "2c", "1/3", "2/3", 0.25], ["Te", "4f", "1/3", "2/3", 0.6234]], "relaxed_in": "r²SCAN+rVV10", "starting_structure": "a measured one from the Crystallography Open Database"}, "measured": ["The measured highest Raman-active phonon that isn't an LO mode is about 290 cm⁻¹, at room temperature, by Raman scattering, on thick flakes (Froehlicher et al., arXiv:1509.02823, 2015).", "A measured frequency includes anharmonicity, which a harmonic one leaves out, and a mode that the measurement doesn't see can lie higher."], "ground_state": {"method": "r²SCAN+rVV10", "program": "dft", "energy_above_hull_meV_per_atom": 0, "magnetic_order": "none"}, "notes_on_the_results": {"notes": ["By symmetry, the optical modes are A1g + E1g + 2E2g, seen in Raman spectra alone; A2u + E1u, seen in infrared spectra alone; and 2B1g + B2u + E2u, seen in neither.", "The measured lines, matched by symmetry and order, are from Caramazza et al. (arXiv:1612.06218; at 300 K).", "The Born charges, as means over directions and each element's atoms, are −2.55 for Mo and 1.27 for Te."]}, "run_times": {"this_property": ["r²SCAN+rVV10 finite-difference Γ-point phonons with their ground state (6 atoms, 243 k-points): 66 s on 16 vCPUs (AMD EPYC).", "r²SCAN DFPT permittivity and Born charges with their ground state (6 atoms, 243 k-points, 400-point k-mesh for the field's response in a reduced basis): 2.0 min on 16 vCPUs (AMD EPYC).", "Together these used 50 vCPU-minutes."]}}